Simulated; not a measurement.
{"formula": "BaBeF4", "space_group": "Pnma", "property": "refractive index and optical absorption", "method": {"name": "r²SCAN by independent particles, moved to HSE06's gap, without excitons, local fields, phonons or spin–orbit coupling", "program": "dft", "known_error": "In our tests on 54 crystals with direct gaps over 1.2 eV, it missed the refractive index measured below the gap by 3% on average, while Abbe numbers were about a quarter too high, and absorption near the edge was often only half the measured."}, "notes": ["The onsets rest on HSE06's gap, which is too narrow in such halides, and leave out excitons, which lower a real edge and so take back part of that error. In our tests on five, that gap lay from 1.5 eV under the measured edge of absorption to 0.3 above it.", "The remaining notes are on the crystal's structure and ground state.", "The gap of a halide in r²SCAN is typically 25 to 35% too narrow, by our tests."], "values": {"refractive_index_at_long_wavelengths": 1.47, "electronic_permittivity": 2.17, "refractive_index_at_589_nm": 1.48, "refractive_index_at_589_nm_by_polarisation": {"along a": 1.48, "along b": 1.47, "along c": 1.48}, "birefringence_at_long_wavelengths": 0.01, "birefringence_at_589_nm": 0.01, "abbe_number": 110, "onset_of_direct_absorption_at_1_per_μm_eV": 10.2, "onset_above_band_gap_eV": 0.15, "onset_of_direct_absorption_at_10_per_μm_eV": 10.75, "direct_absorption_at_589_nm_per_μm": 0, "efficiency_of_an_ideal_solar_cell_0.5_μm_thick_by_direct_absorption_percent": 0.0}, "measured": ["Measured on BeBaF4 (phase not stated): refractive index 1.461 (at 589 nm, greatest principal value).", "Measured on BeBaF4 (phase not stated): refractive index 1.456 (at 589 nm, middle principal value).", "Measured on BeBaF4 (phase not stated): refractive index 1.447 (at 589 nm, least principal value)."], "structure": {"cell": {"a": 8.874, "b": 5.261, "c": 7.042}, "sites": [["Ba", "4c", 0.1874, 0.25, 0.1544], ["Be", "4c", 0.0539, 0.25, 0.6937], ["F", "4c", 0.1738, 0.25, 0.5361], ["F", "4c", 0.389, 0.25, 0.8715], ["F", "8d", 0.08, 0.0121, 0.8211]], "relaxed_in": "r²SCAN", "starting_structure": "a measured one from the Crystallography Open Database"}, "ground_state": {"method": "r²SCAN", "program": "dft", "energy_above_hull_meV_per_atom": 0, "magnetic_order": "none"}, "notes_on_the_results": {"notes": ["Every transition is moved up by 1.34 eV, which makes the least direct gap 10.07 eV, as in HSE06. The band gap in HSE06 is 10.05 eV, and without phonons nothing is absorbed between the two.", "The transition across r²SCAN's least direct gap, at Γ, is allowed: its Kane energy 2|p|²/m is 1.56 eV, as a mean over polarisations (0.00 along a, 4.7 along b and 0.00 along c). That is summed over the 4 transitions within about 0.03 eV of the lowest.", "Some polarisation reaches 1 per μm at 10.09 eV, and at 10.38 eV all of them do, a spread of 0.29 eV. By axis, it is first reached at 10.38 eV along a, 10.09 eV along b and 10.30 eV along c.", "Up to 17 eV, the mean ε₂, smoothed, has peaks of 2.7 at 12.3 eV and 1.7 at 15.5 eV."]}, "run_times": {"this_property": ["HSE06 single point with band energies (24 atoms, 24 k-points, bands at 4 k-points): 30 s on 16 vCPUs (AMD EPYC).", "r²SCAN single point with independent-particle optics, 2 runs (24 atoms, 48 k-points): 15 s (1 k-point for the optics, 82 empty bands) and 10 min (111 empty bands) on 4 vCPUs (AMD EPYC).", "Together these used 50 vCPU-minutes."]}}